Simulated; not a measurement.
{"formula": "BaSr2In2O6", "space_group": "I4mm", "property": "spin–orbit splittings at the band edges", "method": {"name": "r²SCAN with spin–orbit coupling", "program": "dft", "known_error": "In our tests on 11 semiconductors with no atom heavier than tellurium, r²SCAN's split-off energies were typically 5% under the measured ones (in Carrier and Wei, arXiv:cond-mat/0403409), while its gaps are usually too narrow, and its spin splittings have had only one test against measurement (Sakano et al., arXiv:1205.3005)."}, "notes": ["The bands, and so the gap, were made self-consistent with spin–orbit coupling, with no atom moved.", "Coordinates of k are in the reciprocal axes of the conventional cell.", "The remaining notes are on the crystal's structure and ground state.", "The gap of an oxide of Zn, Cd, In or tetravalent Sn in r²SCAN is often half the real one."], "values": {"r²SCAN_gap_without_the_coupling_eV": 1.41, "r²SCAN_gap_with_the_coupling_eV": 1.41, "valence_top_at": "near k = (0.5, 0.5, 0.08)", "conduction_bottom_at": "Γ", "valence_spin_splitting_meV": 0, "valence_spin_splitting_coefficient_α_eV_Å": "under 0.05", "conduction_spin_splitting_meV": 0, "conduction_spin_splitting_coefficient_α_eV_Å": "under 0.05"}, "structure": {"cell": {"a": 4.143, "c": 20.713}, "sites": [["Ba", "2a", 0, 0, 0], ["Sr", "2a", 0, 0, 0.1837], ["Sr", "2a", 0, 0, 0.3643], ["In", "2a", 0, 0, 0.5843], ["In", "2a", 0, 0, 0.7811], ["O", "2a", 0, 0, 0.4827], ["O", "2a", 0, 0, 0.8807], ["O", "4b", 0, 0.5, 0.1057], ["O", "4b", 0, 0.5, 0.2637]], "relaxed_in": "r²SCAN", "starting_structure": "a calculated one from the Materials Project"}, "ground_state": {"method": "r²SCAN", "program": "dft", "energy_above_hull_meV_per_atom": 46, "magnetic_order": "none"}, "notes_on_the_results": {"notes": ["Without the coupling, neither edge is a threefold level that lies clear of the other bands, so no split-off energy is given.", "Spins at the valence edge: the band's two branches lie within 1 meV of each other. Near the zone-boundary point k = (0.5, 0.5, 0) they have no splitting that is linear in k, or one with a coefficient under 0.05 eV Å. The fit gives about 0.026, which is too small to be resolved here.", "Spins at the conduction edge: the band's two branches lie within 1 meV of each other. Near Γ they have no splitting that is linear in k, or one with a coefficient under 0.05 eV Å."]}, "run_times": {"this_property": ["r²SCAN+SOC single point with band energies (11 atoms, 64 k-points, with a search for the band edges over many further k-points): 39 s on 16 vCPUs (AMD EPYC)."]}}